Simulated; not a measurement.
{"formula": "Ge3Se2S", "space_group": "C2/m", "property": "phonon spectrum", "method": {"name": "harmonic phonons by finite displacements in r²SCAN", "program": "Our DFT code for the forces and phonopy 4.13 for the interpolation, with our own scripts for the force constants and sums", "known_error": "In our tests of r²SCAN, 11 of 136 crystals with a measured structure had an imaginary mode, and in 7 crystals whose lowest mode was at 20i to 73i cm⁻¹, VASP's lay within 9 cm⁻¹ of it."}, "notes": ["The force constants are from frozen waves at 6 distinct wavevectors, on a superlattice that is at least 13 Å across.", "The electrons are smeared by 0.15 eV, which weakens any anomaly that comes from the Fermi surface.", "The zone's boundary is listed only where a wave doubles the cell.", "In a metal an imaginary mode can depend on the functional: in our test on a compound without moments, one of about 70i cm⁻¹ in r²SCAN was a real 75 in PBEsol.", "The k-points can move a metal's low modes far: in our tests a denser mesh raised one by half in one metal, and made a large imaginary one real in another.", "The dispersion's lines are in the reciprocal axes of the conventional cell, and run from Γ up to the wave that doubles the primitive cell. A point with * is interpolated, which is least sure for the lowest branches, and can make a real mode imaginary.", "A negative frequency is an imaginary one.", "Wavevectors q are in the reciprocal axes of the conventional cell. After ≡ comes the shortest equivalent one."], "caution": "Some of these results are doubtful; see the notes after them.", "structure": {"cell": {"a": 6.788, "b": 11.805, "c": 6.798, "beta": 109.53}, "sites": [["Ge", "4i", 0.2469, 0, 0.7544], ["Ge", "8j", 0.2504, 0.1699, 0.2622], ["Se", "2a", 0, 0, 0], ["Se", "2d", 0, 0.5, 0.5], ["Se", "4g", 0, 0.3372, 0], ["S", "4h", 0, 0.172, 0.5]], "relaxed_in": "r²SCAN", "starting_structure": "a calculated one from the Alexandria database"}, "values": {"has_imaginary_modes": true, "most_imaginary_frequency_cm-1": -129, "most_imaginary_at": "Γ", "highest_frequency_cm-1": 231, "optical_frequencies_at_gamma_cm-1": [-129, -124, -122, -78, -26, 32, 44, 51, 54, 70, 70, 88, 95, 99, 100, 106, 112, 114, 115, 129, 130, 140, 141, 143, 148, 153, 160, 170, 173, 173, 181, 186, 187], "frequencies_at_zone_boundary_cm-1": {"q = (1/2, 1/2, 1/2)": [-93, -87, -84, -76, -20, 28, 42, 56, 58, 69, 71, 76, 85, 86, 86, 91, 92, 94, 97, 101, 105, 112, 126, 136, 139, 140, 147, 150, 153, 159, 179, 182, 186, 187, 188, 200], "q = (1, 0, 0) ≡ (0, 1, 0)": [-93, -90, -88, -77, -20, 34, 46, 47, 54, 58, 59, 65, 66, 84, 84, 89, 95, 99, 109, 112, 116, 117, 118, 121, 136, 141, 143, 149, 164, 169, 176, 179, 186, 189, 190, 214], "q = (1, 0, 1/2) ≡ (0, 1, 1/2)": [-66, -61, -21, 38, 47, 51, 53, 55, 68, 70, 72, 73, 79, 80, 80, 91, 107, 110, 112, 113, 115, 125, 129, 130, 131, 142, 143, 148, 149, 155, 158, 167, 169, 183, 190, 194], "q = (0, 0, 1/2)": [-64, -63, -15, 29, 43, 44, 48, 49, 62, 65, 70, 75, 100, 101, 103, 104, 105, 110, 113, 114, 118, 125, 126, 134, 137, 138, 141, 147, 148, 155, 165, 173, 178, 178, 194, 228], "q = (1/2, 1/2, 0)": [-60, -52, -29, 30, 47, 49, 52, 55, 65, 67, 69, 73, 73, 75, 92, 100, 103, 109, 112, 118, 119, 123, 130, 130, 132, 138, 138, 142, 146, 155, 166, 168, 177, 182, 196, 206]}, "dispersion_cm-1": {"(ζ, 0, 0)": {"ζ = 0": [-129, -124, -122, -78, -26, 0, 0, 0, 32, 44, 51, 54, 70, 70, 88, 95, 99, 100, 106, 113, 114, 115, 129, 130, 140, 141, 143, 148, 153, 160, 170, 173, 173, 181, 186, 187], "ζ = 1/2*": [-58, -53, -49, 35, 41, 41, 47, 55, 56, 58, 67, 73, 90, 92, 95, 98, 101, 102, 109, 114, 116, 122, 125, 134, 137, 138, 143, 143, 147, 157, 159, 172, 175, 193, 197, 201], "ζ = 1": [-93, -90, -88, -77, -20, 34, 46, 47, 54, 58, 59, 65, 66, 84, 84, 89, 95, 99, 109, 112, 116, 117, 118, 121, 136, 141, 143, 149, 164, 169, 176, 179, 186, 189, 190, 214]}, "(0, ζ, 0)": {"ζ = 0": [-129, -124, -122, -78, -26, 0, 0, 0, 32, 44, 51, 54, 70, 70, 88, 95, 99, 100, 106, 113, 114, 115, 129, 130, 140, 141, 143, 148, 153, 160, 170, 173, 173, 181, 186, 187], "ζ = 1/2*": [-109, -87, -82, -55, -52, -10, 6, 32, 48, 56, 64, 75, 75, 77, 80, 87, 89, 89, 96, 98, 103, 105, 113, 120, 139, 139, 142, 148, 167, 170, 175, 176, 180, 183, 188, 208], "ζ = 1": [-93, -90, -88, -77, -20, 34, 46, 47, 54, 58, 59, 65, 66, 84, 84, 89, 95, 99, 109, 112, 116, 117, 118, 121, 136, 141, 143, 149, 164, 169, 176, 179, 186, 189, 190, 214]}, "(0, 0, ζ)": {"ζ = 0": [-129, -124, -122, -78, -26, 0, 0, 0, 32, 44, 51, 54, 70, 70, 88, 95, 99, 100, 106, 113, 114, 115, 129, 130, 140, 141, 143, 148, 153, 160, 170, 173, 173, 181, 186, 187], "ζ = 1/4*": [-79, -76, -51, -47, -30, -24, 46, 48, 53, 54, 58, 59, 69, 77, 82, 95, 101, 102, 105, 111, 114, 116, 127, 132, 137, 142, 147, 148, 149, 150, 166, 170, 175, 177, 181, 225], "ζ = 1/2": [-64, -63, -15, 29, 43, 44, 48, 49, 62, 65, 70, 75, 100, 101, 103, 104, 105, 110, 113, 114, 118, 125, 126, 134, 137, 138, 141, 147, 148, 155, 165, 173, 178, 178, 194, 228]}}, "density_of_states": {"bin_width_cm-1": 20, "percent_of_modes": [1, 4, 8, 10, 13, 13, 11, 10, 9, 6, 3, 0], "percent_imaginary": 11.8}, "mean_frequency_cm-1": null, "zero_point_energy_meV_per_atom": null, "vibrational_entropy_J_per_K_mol_atoms": null, "isochoric_heat_capacity_J_per_K_mol_atoms": null}, "ground_state": {"method": "r²SCAN", "program": "our DFT code", "energy_above_hull_meV_per_atom": 128, "magnetic_order": "none"}, "notes_on_the_results": {"notes": ["The imaginary modes weren't calculated again with more k-points, although too few can make one where the bands are steep.", "There are imaginary modes at 6 of the 6 wavevectors that were calculated. The lowest calculated mode is 129i cm⁻¹ at Γ. It has 45% of its kinetic energy on Ge, 31% on Se and 24% on S, and moves the atoms mostly along a. S moves furthest. So the crystal, as calculated, would distort at 0 K, unless zero-point motion prevents it. Heat can make such a structure stable, which harmonic phonons can't show.", "The sums over the modes don't count as values, since they need every mode to be real. With every imaginary mode, which is 11.8% of all, taken as a real one of the same size, the sums over the zone give a mean frequency of 107 cm⁻¹, a zero-point energy of 19.9 meV per atom, and at 298 K an entropy of 45.2 and a heat capacity of 24.3 J/(K·mol of atoms).", "It's calculated as a metal, without LO–TO splitting, so if the real crystal has a gap, the top of each band of modes may be too low.", "The remaining notes are on the crystal's structure and ground state.", "The ground state's bands, in r²SCAN, touch or overlap only slightly, and that functional can close a real gap."]}, "run_times": {"this_property": ["Our DFT code, r²SCAN single point, 99 runs: from 29 s (12 atoms, 256 k-points) to 93 s (24 atoms, 128 k-points) on 16 vCPUs (AMD EPYC), summing to 1.7 h.", "phonopy, phonon spectrum and thermal properties from given force constants (12 atoms): 2 s on 4 vCPUs (Intel Xeon).", "phonopy, phonon density of states from given force constants (12 atoms): 1 s on 4 vCPUs (Intel Xeon).", "phonopy, phonon dispersion from given force constants (12 atoms): 1 s on 4 vCPUs (Intel Xeon).", "Together these used 27 vCPU-hours."]}}